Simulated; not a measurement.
{"material": "HfO2 with Y on 3.12% of the cation sites, Sc on 3.12% of the cation sites and compensating vacancies on 1.56% of the O sites, stress-free", "series": ["HfO2 with 1 X on cation sites, 1 Sc on cation sites and 1 anion vacancy, in a cell of 32 formula units, stress-free: the element X changes", "HfO2 with 1 Y on cation sites, 1 X on cation sites and 1 anion vacancy, in a cell of 32 formula units, stress-free: the element X changes", "Fluorite oxides with 1 Y on cation sites, 1 Sc on cation sites and 1 anion vacancy, in a cell of 32 formula units, stress-free: the host changes", "HfO2 with n Y on cation sites, n Sc on cation sites and n anion vacancies, in a cell of 32 formula units, stress-free: the number n changes"], "method": "Plane-wave PAW DFT in our DFT code, with static nuclei, in a neutral periodic cell of 32 formula units, Hf30YScO63. Structures were searched with the learned potential PET-MAD, which also proposed the steps, and relaxed on r²SCAN+rVV10's forces at the k-point (¼, ¼, ¼). Values in r²SCAN, PBEsol and LDA are each relaxed again in that functional, on its own lattice, and HSE06's are single points on the r²SCAN+rVV10 structures. Energies, gaps and charges are taken on four k-points that include Γ, after a search for lower electronic states, which also tries spin in the main method, and in the others if the gap is narrow. A gap is between the last filled and the first empty level there, a defect's included. The smooth cutoff is centred at 570 eV, or 510 eV in HSE06. The cell's edges are free and its angles held. The polar phase's long axis is a, its polar and spacer layers alternate along b, and its polar axis is c. Space groups are those of the pure oxides. The starting state was tested for a plateau by relaxing its atoms further, towards 0.001 eV/Å, and then its cell if they moved, and any fall of over 0.5 meV per formula unit was kept. The reversed states and any minimum on a route weren't tested so. The cations are in one fixed quasi-random arrangement. Coordinations are Hoppe's effective ones, with their weighted bond lengths. The dopants' and vacancies' sites aren't searched again in the reversed state, so it can differ in energy. Uniform reversal is a climbing elastic band on which the rows of anions along c are held in step, as is the ions' net shift along a and b. The atoms are otherwise free. A barrier is its top over the starting state. That top wasn't tested for a second unstable direction, so a lower way may lie beside it. The polarisation is half the charge that a reversal moves along c, by Berry phases. Those phases, and the images' and the reversed state's energies, are at (¼, ¼, ¼). The steepest slope is the field along c at which the band's own path would run downhill throughout. Nothing is relaxed in a field, so it only estimates the intrinsic coercive field. Real films switch by nuclei and moving walls, at lower fields. The free path holds no atoms, and its barrier depends on the cell's size. It was searched with PET-MAD, on which its way between the saddles rests. The other methods have only the saddle that is highest in the main one.", "known_errors": ["The checks against measurements give mean differences, for r²SCAN+rVV10 unless another method is named. Our marks were set beforehand. A value's is in brackets, and changes between compositions or stresses have to be within 50% of their size, with 80% going the right way.", "The polarisation by the tetragonal route, against spontaneous ones inferred from Y-doped HfO2 films: 12% off on 3 values (mark 20%). This met our marks.", "That polarisation, against √3 times the remanent one of (111) HfO2 films with Ce, Y or Zr: 2.1 times as large on 5 values (mark 20%); the changes are 46% off; 2 of 2 go the right way. This missed our marks. A remanent value counts only the part of a film that is polar and switches.", "The steepest slope of a uniform reversal's energy against its polarisation, on the route where it's least, against the coercive fields along c of (111) HfO2 films with Ce, Y or Zr: 7.7 times as large on 5 values (mark 50%). This missed our marks. Films switch by nuclei and moving walls.", "Barriers have no measured values. Other dopants weren't checked, nor the effects of vacancies or strain.", "VASP's r²SCAN+rVV10 differs by 4% on 22 barriers (of 74 meV per formula unit on average).", "In undoped crystals, on 24 barriers (of 106 meV per formula unit on average), the differences from the RPA are 5% for r²SCAN+rVV10, 7% for r²SCAN, 5% for PBEsol, 9% for LDA and 12% for HSE06.", "The free path is searched twice, the second time harder, and the lower sound one is kept. ", "Our DFT code warns that the Berry phases' mesh is coarse, but 2×2×4 k-points changed 15 polarisations by 0.3% at most.", "Another quasi-random arrangement of the dopants changed 48 uniform barriers by 11% on average, and 37 meV per formula unit at most."], "starting_state": {"r²SCAN+rVV10": {"a_b_c_A": [5.234, 5.029, 5.066], "volume_per_cation_site_A3": 33.34, "by_element": {"Y": {"coordination": 6.7, "bond_A": 2.259, "bader_charge_e": 2.25}, "Hf": {"coordination": 6.7, "bond_A": 2.129, "bader_charge_e": 2.73}, "Sc": {"coordination": 5.8, "bond_A": 2.115, "bader_charge_e": 2.1}, "O": {"coordination": 3.4, "bond_A": 2.13, "bader_charge_e": -1.37}}, "mean_anion_shifts_from_fluorite_A": {"tetragonal_along_a": 0.34, "polar_along_c": 0.272, "antipolar_along_c": 0.272}}, "gap_eV": {"r²SCAN+rVV10": 3.91, "HSE06": 5.08}}, "uniform_reversal": {"by the tetragonal structure": {"motion": "The threefold oxygens go back through their fluorite sites, and the same layers end polar.", "barrier_meV_per_formula_unit": {"r²SCAN+rVV10": 66.3, "r²SCAN": 67.3, "PBEsol": 62.2, "LDA": 58.8, "HSE06": 62.7}, "polarisation_uC_per_cm2": {"r²SCAN+rVV10": 49.8, "r²SCAN": 48.3, "PBEsol": 50.3, "LDA": 52.6}, "steepest_slope_as_a_field_there_and_back_MV_per_cm": {"r²SCAN+rVV10": [15.8, 14.8], "r²SCAN": [15.6, 14.5], "PBEsol": [15.0, 14.1], "LDA": [14.7, 13.7]}, "reversed_state's_energy_meV_per_formula_unit": {"r²SCAN+rVV10": 10.0, "r²SCAN": 10.2, "PBEsol": 9.3, "LDA": 9.2}, "r²SCAN+rVV10": {"band": "It began as a straight one by the undistorted tetragonal structure, since a band by way of the relaxed tetragonal minimum was higher.", "anions'_mean_travel_against_the_cations_A": 0.542, "effective_charge_of_an_anion_over_that_travel_e": -1.94, "images": {"charge_switched_uC_per_cm2": [0.0, 6.0, 12.5, 20.6, 31.6, 38.1, 49.1, 61.5, 69.5, 79.6, 87.1, 93.5, 99.6], "energy_meV_per_formula_unit": [0.0, 7.9, 27.7, 51.2, 61.6, 59.5, 56.8, 62.8, 66.2, 56.8, 36.4, 18.0, 10.0], "largest_force_left_eV_per_A": 0.03}}, "top": {"r²SCAN+rVV10": {"a_b_c_A": [5.187, 5.061, 5.063], "volume_per_cation_site_A3": 33.23, "by_element": {"Y": {"coordination": 7.2, "bond_A": 2.273, "bader_charge_e": 2.25}, "Hf": {"coordination": 6.5, "bond_A": 2.129, "bader_charge_e": 2.73}, "Sc": {"coordination": 5.7, "bond_A": 2.115, "bader_charge_e": 2.11}, "O": {"coordination": 3.3, "bond_A": 2.132, "bader_charge_e": -1.37}}, "mean_anion_shifts_from_fluorite_A": {"tetragonal_along_a": 0.269, "polar_along_c": -0.097, "antipolar_along_c": -0.073}}, "gap_eV": {"r²SCAN+rVV10": 4.41, "HSE06": 5.58}}}, "with the layers changing roles": {"motion": "The spacer layers turn polar as the polar ones turn into spacers. Halfway is the Pbcn structure, or the tetragonal one where the antipolar shift vanishes.", "barrier_meV_per_formula_unit": {"r²SCAN+rVV10": 100.3, "r²SCAN": 73.1, "PBEsol": 96.5, "HSE06": 60.2}, "HSE06_along_the_band": {"about": "The r²SCAN+rVV10 top is image 8, where the start is 0. HSE06 was run on each inner image whose r²SCAN+rVV10 energy over the start is positive and exceeds 80% of HSE06's at that top, and its highest counts as its top. Its own path wasn't relaxed.", "energy_by_image_meV_per_formula_unit": {"2": 35.7, "3": 52.3, "4": 47.8, "5": 32.2, "6": 22.2, "7": 37.6, "8": 56.5, "9": 60.2, "10": 44.9}}, "another_way": "In r²SCAN+rVV10 this band keeps an antipolar shift halfway, as the Pbcn structure does. A second band to the same state, begun by the tetragonal structure, has a barrier of 69.0 meV per formula unit. So this route's other values aren't for the lowest way to that state.", "polarisation_uC_per_cm2": {"r²SCAN+rVV10": 50.5, "r²SCAN": 48.7, "PBEsol": 50.8, "LDA": 53.2}, "steepest_slope_as_a_field_there_and_back_MV_per_cm": {"r²SCAN+rVV10": [18.2, 15.3], "r²SCAN": [16.9, 12.0], "PBEsol": [17.4, 14.3]}, "reversed_state's_energy_meV_per_formula_unit": {"r²SCAN+rVV10": 16.4, "r²SCAN": 16.6, "PBEsol": 17.5, "LDA": 19.0}, "no_field": "In LDA the band takes another way, or is too irregular for one.", "antipolar_shift_near_halfway_A": {"r²SCAN+rVV10": 0.39, "r²SCAN": 0.39, "PBEsol": 0.39, "LDA": 0.01}, "r²SCAN+rVV10": {"anions'_mean_travel_against_the_cations_A": 0.55, "effective_charge_of_an_anion_over_that_travel_e": -1.94, "images": {"charge_switched_uC_per_cm2": [0.0, 9.9, 20.5, 30.4, 39.2, 45.8, 50.6, 53.2, 59.9, 69.0, 79.4, 90.9, 101.0], "energy_meV_per_formula_unit": [0.0, 16.9, 55.9, 85.6, 94.5, 90.7, 88.6, 93.9, 100.4, 91.5, 63.6, 29.6, 16.4], "largest_force_left_eV_per_A": 0.04}}, "top": {"r²SCAN+rVV10": {"a_b_c_A": [5.513, 5.009, 5.136], "volume_per_cation_site_A3": 35.46, "by_element": {"Y": {"coordination": 6.1, "bond_A": 2.249, "bader_charge_e": 2.26}, "Hf": {"coordination": 5.7, "bond_A": 2.082, "bader_charge_e": 2.73}, "Sc": {"coordination": 4.8, "bond_A": 2.062, "bader_charge_e": 2.1}, "O": {"coordination": 2.9, "bond_A": 2.087, "bader_charge_e": -1.37}}, "mean_anion_shifts_from_fluorite_A": {"tetragonal_along_a": 0.475, "polar_along_c": -0.061, "antipolar_along_c": 0.314}}, "gap_eV": {"r²SCAN+rVV10": 4.17, "HSE06": 5.35}}}, "across the cation planes": {"motion": "The threefold oxygens go on through a plane of cations, by the Pbcm structure. That moves charge the opposite way to the other two routes.", "barrier_meV_per_formula_unit": {"r²SCAN+rVV10": 166.3, "r²SCAN": 177.6, "PBEsol": 165.8, "LDA": 162.3, "HSE06": 194.1}, "polarisation_uC_per_cm2": {"r²SCAN+rVV10": 67.4, "r²SCAN": 68.4, "PBEsol": 67.1, "LDA": 66.9}, "steepest_slope_as_a_field_there_and_back_MV_per_cm": {"r²SCAN+rVV10": [18.5, 18.0], "r²SCAN": [19.0, 19.0], "PBEsol": [18.4, 18.4], "LDA": [19.7, 19.6]}, "reversed_state's_energy_meV_per_formula_unit": {"r²SCAN+rVV10": 2.9, "r²SCAN": 3.0, "PBEsol": 2.8, "LDA": 2.8}, "r²SCAN+rVV10": {"anions'_mean_travel_against_the_cations_A": 0.701, "effective_charge_of_an_anion_over_that_travel_e": -2.03, "images": {"charge_switched_uC_per_cm2": [0.0, 7.6, 17.9, 31.5, 48.5, 67.9, 86.0, 102.6, 116.6, 127.1, 134.7], "energy_meV_per_formula_unit": [0.0, 10.0, 44.8, 95.3, 144.2, 166.2, 146.4, 97.5, 45.6, 12.9, 2.9], "largest_force_left_eV_per_A": 0.05}}, "top": {"r²SCAN+rVV10": {"a_b_c_A": [5.262, 4.992, 4.97], "volume_per_cation_site_A3": 32.63, "by_element": {"Y": {"coordination": 6.6, "bond_A": 2.265, "bader_charge_e": 2.24}, "Hf": {"coordination": 6.1, "bond_A": 2.113, "bader_charge_e": 2.71}, "Sc": {"coordination": 5.0, "bond_A": 2.048, "bader_charge_e": 2.08}, "O": {"coordination": 3.1, "bond_A": 2.103, "bader_charge_e": -1.36}}, "mean_anion_shifts_from_fluorite_A": {"tetragonal_along_a": 0.353, "polar_along_c": 0.614, "antipolar_along_c": 0.615}}, "gap_eV": {"r²SCAN+rVV10": 3.8, "HSE06": 4.88}}}}, "easiest_uniform_route": {"r²SCAN+rVV10": "by the tetragonal structure", "HSE06": "with the layers changing roles", "note": "r²SCAN+rVV10 counts the second band with the layers changing roles. The other methods have only the first bands."}, "lowest_free_path_found": {"search": "PET-MAD relaxed 14 paths, towards 3 reversed states. The one that was kept, by its r²SCAN+rVV10 top, began as the route across the cation planes, taken by single rows of oxygen. It has 8 high summits in PET-MAD, of which r²SCAN+rVV10 refined 1. No path began from the second, lower band with the layers changing roles, which might have led to a lower one.", "barrier_meV_per_formula_unit": {"r²SCAN+rVV10": 51.2, "r²SCAN": 55.6, "PBEsol": 50.5, "LDA": 49.5, "HSE06": 61.2}, "PET-MAD": {"deepest_well_on_the_way_under_both_polar_states_meV_per_formula_unit": 10}, "r²SCAN+rVV10": {"barrier_eV_per_cell": 1.64, "barrier_over_the_lowest_uniform_one": 0.77, "rows_of_oxygen_at_the_top": {"under a fifth of the way": 6, "on their way": 2, "over four fifths of the way": 0}}, "top": {"r²SCAN+rVV10": {"a_b_c_A": [5.224, 5.009, 5.055], "volume_per_cation_site_A3": 33.07, "by_element": {"Y": {"coordination": 6.5, "bond_A": 2.274, "bader_charge_e": 2.24}, "Hf": {"coordination": 6.6, "bond_A": 2.128, "bader_charge_e": 2.72}, "Sc": {"coordination": 5.8, "bond_A": 2.113, "bader_charge_e": 2.09}, "O": {"coordination": 3.4, "bond_A": 2.126, "bader_charge_e": -1.37}}, "mean_anion_shifts_from_fluorite_A": {"tetragonal_along_a": 0.349, "polar_along_c": 0.418, "antipolar_along_c": 0.423}}, "gap_eV": {"r²SCAN+rVV10": 3.9, "HSE06": 5.07}}}, "changes": {"from": "HfO2, stress-free", "the barrier to uniform reversal by the tetragonal structure, in meV per formula unit": {"r²SCAN+rVV10": -19.3, "r²SCAN": -17.3, "PBEsol": -17.6, "LDA": -20.1, "HSE06": -17.5, "methods_agree_on_the_sign": "yes"}, "the barrier to uniform reversal with the layers changing roles, in meV per formula unit": {"r²SCAN+rVV10": 7.5, "r²SCAN": 7.6, "PBEsol": 6.2, "HSE06": 8.2, "methods_agree_on_the_sign": "yes among these, but there is no value in LDA"}, "the barrier to uniform reversal across the cation planes, in meV per formula unit": {"r²SCAN+rVV10": -1.4, "r²SCAN": -4.4, "PBEsol": -4.7, "LDA": -3.9, "HSE06": -6.0, "methods_agree_on_the_sign": "too close to tell"}, "the barrier on the lowest free path found, in meV per formula unit": {"r²SCAN+rVV10": -9.7, "r²SCAN": -9.8, "PBEsol": -9.5, "LDA": -10.2, "methods_agree_on_the_sign": "yes"}, "the polarisation that reverses by the tetragonal structure, in μC/cm²": {"r²SCAN+rVV10": -4.1, "r²SCAN": -3.9, "PBEsol": -4.1, "LDA": -4.3, "methods_agree_on_the_sign": "yes"}, "the polarisation that reverses across the cation planes, in μC/cm²": {"r²SCAN+rVV10": -0.8, "r²SCAN": -0.9, "PBEsol": -0.6, "LDA": -0.5, "methods_agree_on_the_sign": "yes"}}, "r²SCAN+rVV10_structure_at_the_top_by_the_tetragonal_structure": {"cell_A": [[10.374, 0.0, 0.0], [0.0, 10.123, 0.0], [0.0, 0.0, 10.127]], "fractional_positions": {"Y": "0.9930 0.0008 0.0235", "Hf": "0.9960 0.0035 0.5247; 0.0113 0.2495 0.2725; 0.0004 0.2523 0.7748; 0.9974 0.5034 0.0286; 0.9968 0.4996 0.5211; 0.0084 0.7494 0.2723; 0.0058 0.7445 0.7775; 0.2571 0.0028 0.2751; 0.2537 0.9975 0.7715; 0.2364 0.2361 0.0095; 0.2396 0.2471 0.5248; 0.2561 0.5042 0.7777; 0.2445 0.7474 0.0278; 0.2415 0.7451 0.5272; 0.4960 0.0028 0.0209; 0.4937 0.0045 0.5261; 0.5109 0.2425 0.2795; 0.4995 0.2524 0.7760; 0.5109 0.5119 0.0149; 0.4928 0.5010 0.5187; 0.5070 0.7451 0.2738; 0.5017 0.7523 0.7694; 0.7606 0.0048 0.2786; 0.7554 0.0033 0.7711; 0.7412 0.2480 0.0262; 0.7453 0.2463 0.5274; 0.7577 0.5043 0.2757; 0.7591 0.5068 0.7743; 0.7456 0.7565 0.0205; 0.7456 0.7462 0.5239", "Sc": "0.2492 0.5157 0.2880", "O": "0.1471 0.1195 0.1495; 0.1061 0.1224 0.3966; 0.1466 0.1119 0.6427; 0.1106 0.1274 0.8916; 0.1111 0.3652 0.1316; 0.1555 0.3714 0.3907; 0.0888 0.3592 0.6307; 0.1535 0.3679 0.8790; 0.1474 0.6168 0.1478; 0.1049 0.6254 0.4022; 0.1473 0.6131 0.6498; 0.1074 0.6189 0.8998; 0.1035 0.8585 0.1380; 0.1647 0.8692 0.3871; 0.0899 0.8600 0.6325; 0.1547 0.8629 0.8819; 0.3928 0.1540 0.1396; 0.3573 0.1352 0.3979; 0.3955 0.1308 0.6489; 0.3537 0.1221 0.8934; 0.4081 0.3920 0.3640; 0.3423 0.3826 0.6371; 0.3967 0.3747 0.9111; 0.3977 0.6140 0.1467; 0.3576 0.6413 0.3998; 0.3973 0.6282 0.6467; 0.3597 0.6287 0.8961; 0.3452 0.8907 0.1304; 0.4174 0.8941 0.3754; 0.3451 0.8820 0.6322; 0.4036 0.8821 0.8825; 0.6433 0.1135 0.1469; 0.6097 0.1127 0.3991; 0.6436 0.1205 0.6483; 0.5998 0.1329 0.8996; 0.5797 0.3633 0.1322; 0.6609 0.3603 0.3816; 0.5882 0.3632 0.6310; 0.6511 0.3805 0.8871; 0.6520 0.6176 0.1433; 0.6054 0.6136 0.3953; 0.6468 0.6177 0.6458; 0.6096 0.6337 0.8937; 0.5870 0.8573 0.1268; 0.6644 0.8561 0.3759; 0.5936 0.8654 0.6317; 0.6486 0.8823 0.8889; 0.8879 0.1450 0.1513; 0.8575 0.1332 0.4009; 0.8969 0.1336 0.6462; 0.8481 0.1367 0.8918; 0.8412 0.3925 0.1287; 0.9094 0.3879 0.3786; 0.8417 0.3866 0.6338; 0.9067 0.3872 0.8844; 0.9005 0.6340 0.1468; 0.8552 0.6324 0.3964; 0.8981 0.6332 0.6450; 0.8572 0.6295 0.8986; 0.8397 0.8842 0.1375; 0.9156 0.8910 0.3775; 0.8387 0.8931 0.6220; 0.8938 0.8761 0.8740"}}, "notes_on_the_results": {"doubts": ["In LDA the band with the layers changing roles settled on another way than in r²SCAN+rVV10, so its top (62.7 meV per formula unit) isn't counted as this route's barrier."]}, "run_times": ["tighter r²SCAN+rVV10 relaxations of the phases in our DFT code, 15 runs (95 atoms): 54 to 296 s each on 8 vCPUs (AMD EPYC, Intel Xeon).", "one route's r²SCAN+rVV10 relaxations and elastic bands in our DFT code, with starts and steps from PET-MAD, 3 runs (95 atoms): 849 to 1,248 s each on 4 vCPUs (AMD EPYC).", "one route's r²SCAN+rVV10 relaxations and elastic bands in our DFT code, with starts and steps from PET-MAD (95 atoms): 350 s on 16 vCPUs (AMD EPYC).", "a search for paths with PET-MAD, and its r²SCAN+rVV10 saddles in our DFT code, 2 runs (95 atoms): 806 to 1,265 s each on 16 vCPUs (AMD EPYC).", "r²SCAN+rVV10 single points in our DFT code, with a search for lower electronic states and Bader charges (95 atoms): 797 s on 16 vCPUs (AMD EPYC).", "the phases, bands and saddle relaxed again in r²SCAN, in our DFT code, with steps from PET-MAD (95 atoms): 3,230 s on 8 vCPUs (AMD EPYC).", "tighter r²SCAN relaxations of the phases in our DFT code (95 atoms): 293 s on 8 vCPUs (AMD EPYC).", "r²SCAN single points in our DFT code, with a search for lower electronic states (95 atoms): 1,155 s on 8 vCPUs (Intel Xeon).", "the phases, bands and saddle relaxed again in PBEsol, in our DFT code, with steps from PET-MAD (95 atoms): 1,221 s on 8 vCPUs (AMD EPYC).", "tighter PBEsol relaxations of the phases in our DFT code (95 atoms): 372 s on 8 vCPUs (Intel Xeon).", "PBEsol single points in our DFT code, with a search for lower electronic states (95 atoms): 388 s on 8 vCPUs (Intel Xeon).", "the phases, bands and saddle relaxed again in LDA, in our DFT code, with steps from PET-MAD (95 atoms): 2,463 s on 8 vCPUs (AMD EPYC).", "tighter LDA relaxations of the phases in our DFT code (95 atoms): 217 s on 8 vCPUs (Intel Xeon).", "LDA single points in our DFT code, with a search for lower electronic states (95 atoms): 548 s on 8 vCPUs (Intel Xeon).", "HSE06 single points in our DFT code, with a search for lower electronic states (95 atoms): 6,160 s on 16 vCPUs (AMD EPYC 9755).", "r²SCAN+rVV10 single points in our DFT code, with a search for lower electronic states and Berry phases (95 atoms): 1,253 s on 16 vCPUs (AMD EPYC).", "r²SCAN single points in our DFT code, with a search for lower electronic states and Berry phases (95 atoms): 3,402 s on 8 vCPUs (Intel Xeon).", "PBEsol single points in our DFT code, with a search for lower electronic states and Berry phases (95 atoms): 1,175 s on 8 vCPUs (Intel Xeon).", "LDA single points in our DFT code, with a search for lower electronic states and Berry phases (95 atoms): 984 s on 8 vCPUs (Intel Xeon).", "r²SCAN+rVV10 single points in our DFT code, with a search for lower electronic states, 3 runs (95 atoms): 199 to 425 s each on 8 vCPUs (AMD EPYC, Intel Xeon).", "one route's r²SCAN+rVV10 relaxations and elastic bands in our DFT code, with starts and steps from PET-MAD (95 atoms): 950 s on 8 vCPUs (AMD EPYC).", "HSE06 single points in our DFT code, with a search for lower electronic states (95 atoms): 85 s on one H100."]}